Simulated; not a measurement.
{"formula": "Sr3Au4Al4", "space_group": "Immm", "property": "electric field gradients and quadrupole couplings", "method": {"name": "r²SCAN", "program": "dft", "known_error": "These runs use's own PAW data, which differ from the ground state's."}, "notes": ["The gradients are for atoms at rest. Vzz is the tensor's principal value of largest size. A coupling is the size of eQVzz/h, for the isotope's tabulated quadrupole moment Q (Stone, IAEA, INDC(NDS)-0833, 2021). A site's number counts its element's sites in the structure's order.", "Spin–orbit coupling is left out, which can move the gradients at and beside Au. In our tests it moved some heavy elements' by next to nothing, and Bi's in Bi₂Se₃ by over half."], "caution": "Some of these results are doubtful; see the notes after them.", "values": {"sites": {"Sr1": {"Vzz_1e21_V_per_m2": -2.9, "asymmetry": 0.27, "isotope": "87Sr", "quadrupole_coupling_size_MHz": 21.4, "highest_NQR_line_MHz": 3.54}, "Sr2": {"Vzz_1e21_V_per_m2": -4.7, "asymmetry": 0.29, "isotope": "87Sr", "quadrupole_coupling_size_MHz": 34.7, "highest_NQR_line_MHz": 5.74}, "Au1": {"Vzz_1e21_V_per_m2": -49.0, "asymmetry": 0.32, "Vzz_axis": "along c", "isotope": "197Au", "quadrupole_coupling_size_MHz": 648, "highest_NQR_line_MHz": 330}, "Au2": {"Vzz_1e21_V_per_m2": 20.3, "asymmetry": 0.66, "Vzz_axis": "along c", "isotope": "197Au", "quadrupole_coupling_size_MHz": 268, "highest_NQR_line_MHz": 143}, "Al": {"Vzz_1e21_V_per_m2": 1.18, "asymmetry": 0.46, "isotope": "27Al", "quadrupole_coupling_size_MHz": 4.19, "highest_NQR_line_MHz": 1.21}}}, "structure": {"cell": {"a": 4.389, "b": 7.473, "c": 14.926}, "sites": [["Sr", "2a", 0, 0, 0], ["Sr", "4j", 0.5, 0, 0.3793], ["Au", "4h", 0, 0.2108, 0.5], ["Au", "4i", 0, 0, 0.2189], ["Al", "8l", 0, 0.3093, 0.3211]], "relaxed_in": "r²SCAN", "starting_structure": "a guess, made by putting other elements into a known structure and scaling its cell"}, "ground_state": {"method": "r²SCAN", "program": "dft", "energy_above_hull_meV_per_atom": 14, "magnetic_order": "none"}, "notes_on_the_results": {"notes": ["By Löwdin's projections in the DFT code, Au1's d orbitals hold 9.65 electrons, and dxy + dx²−y² − (dxz + dyz)/2 − dz² is +0.05, with z along the axis of Vzz; Au2's d orbitals hold 9.54 electrons, and dxy + dx²−y² − (dxz + dyz)/2 − dz² is −0.07, with z along the axis of Vzz. These counts move charge from anions to cations, so they compare only between sites with like neighbours, and to about 0.03 electron. A positive imbalance makes Vzz more positive, but uneven p orbitals, which aren't counted, often outweigh it.", "The gradient at Au1 and Au2 is less sure than the known error says. Those of linear gold(I) were 11 to 38% too small, and those of square-planar gold(III) up to 1.9 mm/s off, most of all where the measured one is near zero.", "At Sr1, Sr2 and Al, a coarser mesh of k-points may change the gradient by up to a quarter, or by 0.04 × 10²¹ V/m² where it is small.", "The remaining notes are on the crystal's structure and ground state.", "Another structure of this formula, one from Alexandria in space group I-43m, lies 11 meV per atom below the crystal."]}, "run_times": {"this_property": ["r²SCAN single point with electric field gradients (11 atoms, 960 k-points): 2.8 min on 4 vCPUs (Intel Xeon).", "r²SCAN single point with electric field gradients on a coarser k-mesh as a check (11 atoms, 432 k-points): 51 s on 4 vCPUs (Intel Xeon).", "r²SCAN single point (11 atoms, 432 k-points): 6 s on 16 vCPUs (AMD EPYC).", "Together these used 16 vCPU-minutes."]}}